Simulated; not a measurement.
{"formula": "TlMnTiCl6", "space_group": "Cc", "property": "band gap", "method": {"name": "HSE06, without phonons or spin–orbit coupling, but for the values that name the coupling", "program": "dft", "known_error": "In our tests on 44 magnetic insulators of 3d metals, HSE06 missed the measured gap, mostly an edge of absorption, by 0.7 eV on average, and was usually too wide."}, "notes": ["Excitations within a partly filled d shell can absorb light far below this gap.", "That is with the moments along c, and is only an estimate, since a magnet's band edges may be other states in the two methods.", "Coordinates of k are in the reciprocal axes of the conventional cell.", "The remaining notes are on the crystal's structure and ground state.", "The crystal's structure is within 0.1 Å of space group P-31c.", "r²SCAN+U+rVV10 can choose the wrong magnetic order, or give one to a crystal that really has none.", "With a U, an order of the d orbitals can distort a crystal far more than it really does."], "caution": "The crystal's structure or ground state is in some doubt; see the notes after the results.", "values": {"band_gap_eV": 2.63, "gap_type": "direct", "valence_top_at": "zone-boundary point k = (0, 1, 0)", "conduction_bottom_at": "zone-boundary point k = (0, 1, 0)", "least_direct_gap_eV": 2.63, "band_gap_with_spin_orbit_eV": 2.62, "sizes_of_the_largest_moments_within_atomic_spheres_μB": {"Mn": 4.49, "Ti": 0.84}}, "structure": {"cell": {"a": 6.493, "b": 11.254, "c": 13.61, "beta": 90.1}, "sites": [["Tl", "4a", 0, 0.0005, 0], ["Mn", "4a", 0.0064, 0.3351, 0.75], ["Ti", "4a", 0.002, 0.3328, 0.25], ["Cl", "4a", 0.1247, 0.495, 0.144], ["Cl", "4a", 0.1813, 0.189, 0.1474], ["Cl", "4a", 0.1976, 0.1841, 0.6465], ["Cl", "4a", 0.3086, 0.3148, 0.3529], ["Cl", "4a", 0.3209, 0.3095, 0.856], ["Cl", "4a", 0.3756, 0.0068, 0.853]], "relaxed_in": "r²SCAN+U+rVV10 (U = 1.7 eV on Mn and 1.4 eV on Ti)", "starting_structure": "a calculated one from the Alexandria database"}, "ground_state": {"method": "r²SCAN+U+rVV10", "program": "dft", "energy_above_hull_meV_per_atom": 24, "band_gap_eV": 1.66, "band_gap_with_spin_orbit_eV": 1.65, "magnetic_order": "ferromagnetic", "kind_of_order_is_decided_in_this_method": false}, "notes_on_the_results": {"notes": ["Both edges belong to the majority spin.", "The gap with spin–orbit coupling is HSE06's, less the 0.01 eV that the coupling takes from the gap in r²SCAN+U+rVV10 on this structure.", "The remaining notes are on the crystal's structure and ground state.", "The crystal's relaxation began in space group P-31c with 18 atoms in the primitive cell, and didn't keep that symmetry.", "The magnetic order is undecided, since the lowest states are too close to rank with confidence.", "The gap depends on the order: in r²SCAN+U+rVV10 and on the same k-points, another state, with opposed spins and no net moment, has a gap that is 0.07 eV wider."]}, "run_times": {"this_property": ["HSE06 single point with band energies (18 atoms, 24 k-points, bands at 5 k-points, spin-polarised): 2.1 min on 32 vCPUs (Intel Xeon)."]}}